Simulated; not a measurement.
{"formula": "Cu2ZnSiSe4", "space_group": "Pmn2_1", "property": "Seebeck coefficient against doping and temperature", "of": {"carriers": "holes"}, "method": {"name": "Boltzmann equation at a constant relaxation time, on HSE06's bands with spin–orbit coupling, as our own script fitted them to its levels and r²SCAN's", "program": "The DFT code and BoltzTraP2 26.3.1", "known_error": "In our tests on 16 doped crystals with gaps under 1 eV in r²SCAN, it missed 66 measured coefficients by 20 μV/K in the median, and nine in ten by under 70."}, "notes": ["BoltzTraP2 interpolated the bands from 139 k-points that symmetry leaves distinct, and misses further points near the edges by about 2 meV.", "Each mass is that of one parabolic band with as many holes and the same conductivity or Seebeck coefficient.", "The values without an axis are for grains of all orientations side by side.", "While one sign of carrier conducts, the coefficient depends on how the relaxation time changes with energy, and not on its length. The second set of values has scattering in proportion to the density of states, which in doped crystals missed measurements by more, nearly always falling short, and sometimes had the wrong sign.", "Doping only moves the Fermi level in the static crystal's bands, which is crude at 10²¹ per cm³. Phonon drag and polarons are left out, and whether the crystal can be so doped or so heated isn't calculated.", "The remaining notes are on the crystal's structure and ground state.", "r²SCAN puts Cu's and Ag's filled d levels too high, so such a compound's gap is typically 0.6 to 1.1 eV too narrow, and can close."], "caution": "Some of these results are doubtful; see the notes after them.", "values": {"net_doping_per_cm3": [1e+18, 1e+19, 1e+20, 1e+21], "seebeck_coefficient_microvolt_per_K": {"300 K": [447, 255, 101, 45], "600 K": [561, 365, 189, 90], "900 K": [643, 446, 260, 128]}, "seebeck_coefficient_with_scattering_by_density_of_states_microvolt_per_K": {"300 K": [378, 190, 49, 6], "600 K": [480, 285, 110, 17], "900 K": [545, 348, 162, 36]}, "seebeck_coefficient_by_axis_microvolt_per_K": {"a": {"300 K": [439, 247, 93, 45], "600 K": [550, 354, 180, 89], "900 K": [632, 435, 251, 123]}, "b": {"300 K": [465, 273, 115, 40], "600 K": [574, 378, 196, 92], "900 K": [651, 454, 266, 138]}, "c": {"300 K": [467, 275, 118, 46], "600 K": [588, 392, 213, 92], "900 K": [667, 470, 281, 133]}}, "conductivity_over_relaxation_time_1e18_per_ohm_m_s": {"300 K": [0.047, 0.46, 3.7, 25], "600 K": [0.037, 0.36, 3.3, 24], "900 K": [0.031, 0.31, 2.9, 23]}, "conductivity_over_relaxation_time_by_axis_1e18_per_ohm_m_s": {"a": {"300 K": [0.1, 0.96, 7.2, 43], "600 K": [0.072, 0.71, 6.2, 42], "900 K": [0.058, 0.57, 5.3, 40]}, "b": {"300 K": [0.02, 0.19, 1.8, 12], "600 K": [0.018, 0.17, 1.7, 12], "900 K": [0.015, 0.15, 1.5, 12]}, "c": {"300 K": [0.022, 0.21, 2.0, 19], "600 K": [0.02, 0.2, 2.0, 18], "900 K": [0.019, 0.19, 1.9, 17]}}, "undoped_seebeck_coefficient_microvolt_per_K": {"900 K": -615}, "undoped_seebeck_coefficient_with_scattering_by_density_of_states_microvolt_per_K": {"900 K": -914}, "undoped_seebeck_coefficient_by_axis_microvolt_per_K": {"a": {"900 K": -458}, "b": {"900 K": -765}, "c": {"900 K": -718}}, "undoped_conductivity_over_relaxation_time_1e18_per_ohm_m_s": {"900 K": 0.00015}, "undoped_conductivity_over_relaxation_time_by_axis_1e18_per_ohm_m_s": {"a": {"900 K": 0.00019}, "b": {"900 K": 0.00012}, "c": {"900 K": 0.00013}}, "undoped_carriers_of_each_sign_per_cm3": {"900 K": 870000000000000.0}, "fermi_level_below_the_valence_band_top_eV": {"300 K": [-0.07, -0.01, 0.09, 0.31], "600 K": [-0.21, -0.08, 0.06, 0.29], "900 K": [-0.37, -0.19, 0.0, 0.26]}, "conductivity_mass_in_electron_masses": {"300 K": [0.6, 0.62, 0.76, 1.1], "600 K": [0.77, 0.78, 0.86, 1.2], "900 K": [0.92, 0.92, 0.97, 1.2]}, "seebeck_mass_in_electron_masses": {"300 K": [0.7, 0.71, 0.79, 1.5], "600 K": [0.84, 0.85, 0.94, 1.6], "900 K": [1.1, 1.1, 1.1, 1.6]}, "highest_power_factor_over_relaxation_time_1e10_W_per_m_K2_s": {"300 K": 5.0, "600 K": 20, "900 K": 38}, "doping_at_that_power_factor_per_cm3": {"300 K": 1e+21, "600 K": 1e+21, "900 K": 1e+21}, "seebeck_coefficient_at_that_power_factor_microvolt_per_K": {"300 K": 45, "600 K": 90, "900 K": 128}, "with_a_coefficient_of_at_least_100_microvolt_per_K": {"highest_power_factor_over_relaxation_time_1e10_W_per_m_K2_s": {"300 K": 4.0, "600 K": 18}, "doping_at_that_power_factor_per_cm3": {"300 K": 5e+19, "600 K": 7e+20}, "seebeck_coefficient_at_that_power_factor_microvolt_per_K": {"300 K": 139, "600 K": 101}}, "gap_of_these_bands_eV": 1.64}, "structure": {"cell": {"a": 7.738, "b": 6.772, "c": 6.452}, "sites": [["Cu", "4b", 0.2478, 0.1732, 0], ["Zn", "2a", 0, 0.3484, 0.4898], ["Si", "2a", 0, 0.6687, 0.9899], ["Se", "2a", 0, 0.3493, 0.8726], ["Se", "2a", 0, 0.6813, 0.3471], ["Se", "4b", 0.2399, 0.8369, 0.8703]], "relaxed_in": "r²SCAN", "starting_structure": "a calculated one from the Materials Project"}, "ground_state": {"method": "r²SCAN", "program": "dft", "energy_above_hull_meV_per_atom": 4, "magnetic_order": "none"}, "notes_on_the_results": {"notes": ["The bands are r²SCAN's, corrected by a fit to HSE06's own levels at 50 k-points. Near the edges the fit misses a point that is left out of it by about 10 meV, on average.", "The bands have a gap of 1.64 eV, against a gap of 0.90 eV in r²SCAN with spin–orbit coupling.", "Within 0.3 eV of their top, the valence bands have maxima at Γ (one valley) and at Γ (one valley, 0.23 eV lower). Near the valence band's top the fit misses one of HSE06's own levels by 28 meV, so a valley there may be only the fit's, and the holes' masses and coefficients may be well off.", "The undoped values hang on the gap, and the coefficient above all on the assumption that electrons and holes have the same relaxation time. At 900 K they hold only for a perfect crystal, since a real one's defects can outnumber so few carriers. At 900 K the coefficient can be tens of μV/K off, since the sums count no state over 18 kT from the Fermi level. At 300 and 600 K the gap is too wide for the sums to give them.", "The highest power factor is sought among the dopings of 10¹⁷ to 10²¹ per cm³ that give the coefficient the carriers' own sign, and leave the Fermi level within 0.5 eV of the gap. At 300, 600 and 900 K it is still rising at one of those limits. At 300 and 600 K its coefficient is under 100 μV/K in size, so the carriers' own conduction of heat would leave a poor thermoelectric."]}, "run_times": {"this_property": ["r²SCAN+SOC single point with band energies, 7 runs (16 atoms, 54 k-points): from 30 s (bands at 8 k-points) to 62 s (bands at 38 k-points) on 16 vCPUs (AMD EPYC), summing to 5.5 min.", "Gaussian-process model of a hybrid's correction to the bands, 4 runs: 2 to 3 s each on 4 vCPUs (AMD EPYC), summing to 9 s.", "HSE06+SOC single point with band energies, 7 runs (16 atoms, 3×3×3 k-mesh, bands at 6 k-points, light settings): 5.8 to 8.1 min each on 16 vCPUs (AMD EPYC), summing to 50 min.", "BoltzTraP2, band interpolation and Boltzmann transport (16 atoms, 18 bands, 139 irreducible k-points): 10 s on 4 vCPUs (AMD EPYC).", "BoltzTraP2, band interpolation and search for valleys (16 atoms, 18 bands, 139 irreducible k-points): 5 s on 4 vCPUs (AMD EPYC).", "Together these used 15 vCPU-hours."]}}